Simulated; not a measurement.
{"formula": "CrMnFeGa", "space_group": "I-4m2", "property": "magnetic ordering temperature, exchange couplings and magnons", "method": {"name": "r²SCAN linear response, with a classical Monte Carlo", "program": "The DFT code and UppASD 6.0.2"}, "notes": ["These values belong to the calculated collinear order, which may well not be the real one, and another order would have others.", "The spins are turned slightly, with all the electrons free to relax, and the energy is mapped on E = −Σ J e·e over pairs of unit vectors, so a positive J favours parallel spins.", "The model leaves out anisotropy, which can hold a collinear order against a small gain.", "The Curie–Weiss temperature is much rougher than an ordering temperature, and can have the wrong sign where couplings compete.", "A coupling's neighbours are the number of such pairs that an atom of its first site has, on average.", "The remaining notes are on the crystal's structure and ground state.", "r²SCAN puts the magnetic metals Cr, Fe and Co too low in energy beside many of their compounds, so one that has been made can seem unstable, most of all where that element is among its competing phases.", "r²SCAN can give a metal moments that are too large, or that the real one lacks, and can choose the wrong order."], "caution": "Some of these results are doubtful; see the notes after them.", "values": {"curie_temperature_K": null, "mean_field_temperature_K": null, "curie_weiss_temperature_K": -916, "model_keeps_the_order": false, "magnon_bandwidth_meV": null, "mean_spins_with_what_they_induce_μB": {"Cr": 3.3, "Mn": 3.19, "Fe": 2.3}, "chief_couplings": [{"pair": "Cr–Mn", "distance_Å": 2.65, "neighbours": 4, "spins": "opposed", "J_meV": -60.3}, {"pair": "Cr–Fe", "distance_Å": 2.65, "neighbours": 4, "spins": "opposed", "J_meV": 35.8}, {"pair": "Mn–Fe", "distance_Å": 2.67, "neighbours": 4, "spins": "parallel", "J_meV": -77.8}, {"pair": "Mn–Fe", "distance_Å": 3.74, "neighbours": 2, "spins": "parallel", "J_meV": 1.4}, {"pair": "Cr–Cr", "distance_Å": 3.77, "neighbours": 4, "spins": "parallel", "J_meV": 40.8}, {"pair": "Cr–Cr", "distance_Å": 5.33, "neighbours": 4, "spins": "parallel", "J_meV": -61.3}, {"pair": "Mn–Mn", "distance_Å": 3.77, "neighbours": 4, "spins": "parallel", "J_meV": 54.2}, {"pair": "Fe–Fe", "distance_Å": 3.77, "neighbours": 4, "spins": "parallel", "J_meV": 38.7}]}, "structure": {"cell": {"a": 3.771, "c": 7.476}, "sites": [["Cr", "2a", 0, 0, 0], ["Mn", "2c", 0, 0.5, 0.25], ["Fe", "2d", 0, 0.5, 0.75], ["Ga", "2b", 0, 0, 0.5]], "relaxed_in": "r²SCAN", "starting_structure": "a calculated one from the Open Quantum Materials Database"}, "ground_state": {"method": "r²SCAN", "program": "dft", "energy_above_hull_meV_per_atom": 87, "magnetic_order": "ferrimagnetic"}, "notes_on_the_results": {"notes": ["In this calculation it is a metal. The moment on Ga (0.11 μB) counts as induced, and not as a spin. Induced moments are by Hirshfeld's partitioning.", "All of one atom's couplings add up to: Cr +19.2, Mn +193, Fe −140 meV. In such a sum each counts as positive where it favours this order. The model fades them out between 12 and 24 Å, and each sum is of the faded ones, though the chief couplings are given whole. Couplings that aren't listed change these sums markedly. In the model, parallel spins lie 114 meV per spin above this order, with the structure held.", "Cooled in UppASD, the model ends in a spiral or canted state, 250 meV per spin below this order. That gain is 95.4% of the cooled state's energy. In that state the Cr–Fe pairs at 2.65 Å that are opposed in this order have a mean cosine of +0.85, and the Mn–Fe pairs at 2.67 Å that are parallel in this order have a mean cosine of −0.73.", "In a classical Monte Carlo (UppASD) the cooled state orders at 1060 K, against 2160 K in mean field. Since that state isn't the collinear order that was calculated, neither of its temperatures is given as a value. Couplings from small turns may not hold so far from the calculated order, so they suggest only that turning some spins would lower it. In a ferrimagnet the Curie–Weiss temperature describes only the susceptibility far above the transition, and says little about the transition itself.", "The response is on a k-mesh of 1,183 points, with a smearing of 0.1 eV.", "A metal's distant couplings converge slowly. In our test on 142 metals of up to 16 atoms, by the force theorem, a k-mesh 1.5 times as fine, with the couplings faded out by 36 Å, changed the mean-field temperature by a median 1%. It changed those stiffnesses and magnon speeds that we would give as values by a median 3%, and one in ten by over 14%, and it reversed the order's stability against small turns in 9 of the metals.", "The remaining notes are on the crystal's structure and ground state.", "The crystal's relaxation began in space group F-43m with 4 atoms in the primitive cell, and didn't keep that symmetry."]}, "run_times": {"this_property": ["r²SCAN single point (8 atoms, 128 k-points, spin-polarised, light settings): 10 s on 4 vCPUs (Intel Xeon).", "r²SCAN single point with exchange couplings (8 atoms, 1,183 k-points, spin-polarised): 39 min on 16 vCPUs (Intel Xeon).", "UppASD, classical Heisenberg Monte Carlo temperature scan with the model's ground state (6 spins and 9,742 couplings per cell, supercells of some thousands of spins): 44 min on 4 vCPUs (AMD EPYC).", "Together these used 13 vCPU-hours."]}}